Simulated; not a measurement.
{"formula": "Sc2MoNi9", "space_group": "P4/mmm", "property": "relaxed structure and formation energy", "method": {"name": "r²SCAN", "program": "dft", "known_error": "On alloys and other crystals with few anions or none in our tests, it missed measured formation enthalpies by 0.05 eV per atom and volumes by 1.5% on average. Its competing phases and elements may have used any of our builds. Put on one zero, their energies agreed within 0.13 meV per atom in nine of ten, but about one magnetic run in fifty ended in another state."}, "notes": ["A learned potential took the relaxation's first steps, and DFT finished it. No distortion of lower symmetry was looked for, except any that an order of spins or orbitals brings, so the crystal may be unstable against one.", "The hull is built from a list of measured and predicted phases of these elements, in the same method. Most of those were relaxed by a learned potential and then loosely by DFT, which in a few left the potential's cell as it was.", "In our tests the cohesive energies of 22 transition metals missed by 0.4 eV per atom on average, and a compound carries its elements' errors in proportion.", "The states at the Fermi level are averaged over about 0.1 eV.", "A label such as Ni1 counts that element's sites, in the structure's order.", "Our list of phases has no other structure of this formula, so none was compared."], "values": {"formation_energy_eV_per_atom": -0.258, "energy_above_hull_meV_per_atom": 27, "cohesive_energy_eV_per_atom": 4.89, "band_gap_eV": 0.0, "states_at_fermi_level_per_eV_per_atom": 0.32, "unenhanced_sommerfeld_coefficient_mJ_per_K2_per_mol_of_atoms": 0.77, "density_g_per_cm3": 8.17, "volume_Å3_per_atom": 12.09, "magnetic_order": "none", "dimensions_of_bonding": 3, "is_polar": false, "nearest_neighbours_Å": {"Mo–Ni": 2.5, "Ni–Ni": 2.5, "Sc–Ni": 2.56}, "neighbours": {"Sc": "12 Ni (4 at 2.56, 4 at 2.57 and 4 at 2.68 Å) [cuboctahedron]", "Mo": "12 Ni (8 at 2.50 and 4 at 2.57 Å) [cuboctahedron]", "Ni1": "8 Ni at 2.50 Å and 4 Mo at 2.57 Å [cuboctahedron]", "Ni2": "4 Sc at 2.56 Å and 8 Ni (4 at 2.57 and 4 at 2.62 Å) [cuboctahedron]", "Ni3": "4 Sc at 2.57 Å and 8 Ni (4 at 2.61 and 4 at 2.62 Å) [cuboctahedron]", "Ni4": "2 Mo at 2.50 Å, 8 Ni (2 at 2.50, 4 at 2.57 and 2 at 2.61 Å) and 2 Sc at 2.68 Å [cuboctahedron]"}, "shortest_distances_of_other_pairs_Å": {"Sc–Sc": 3.6, "Mo–Mo": 3.64, "Sc–Mo": 3.69}, "lowest_mixture_of_other_formulas": [{"formula": "ScNi3", "space_group": "R-3m", "share_of_atoms": 0.667, "formation_energy_eV_per_atom": -0.401, "structure_is_by_analogy": true}, {"formula": "MoNi3", "space_group": "Pmmn", "share_of_atoms": 0.333, "formation_energy_eV_per_atom": -0.054, "structure_is_from": "the Materials Project"}], "energy_above_that_mixture_meV_per_atom": 27}, "structure": {"cell": {"a": 3.637, "c": 10.97}, "sites": [["Sc", "2g", 0, 0, 0.336], ["Mo", "1a", 0, 0, 0], ["Ni", "1c", 0.5, 0.5, 0], ["Ni", "2e", 0, 0.5, 0.5], ["Ni", "2h", 0.5, 0.5, 0.3277], ["Ni", "4i", 0, 0.5, 0.1569]], "relaxed_in": "r²SCAN", "before_relaxation": {"source": "a calculated one from the Alexandria database", "space_group": "P4/mmm", "cell": {"a": 3.677, "c": 11.078}, "sites": [["Sc", "2g", 0, 0, 0.3358], ["Mo", "1a", 0, 0, 0], ["Ni", "1c", 0.5, 0.5, 0], ["Ni", "2e", 0, 0.5, 0.5], ["Ni", "2h", 0.5, 0.5, 0.3281], ["Ni", "4i", 0, 0.5, 0.1573]]}}, "notes_on_the_results": {"notes": ["The formation energy is relative to hcp Sc (ferromagnetic in r²SCAN, unlike the real metal; the moments lower that metal by about 40 meV per Sc atom), bcc Mo and ferromagnetic fcc Ni.", "No lower state came from starting with parallel or opposed spins."]}, "run_times": {"relaxation_and_ground_state": ["The learned potential PET-OMat, first guess at the structure, which DFT may not use (12 atoms): 15 s on 4 vCPUs (AMD EPYC).", "r²SCAN single point, 6 runs (12 atoms): from 10 s (256 k-points, light settings) to 30 s (256 k-points, spin-polarised, light settings) on 4 vCPUs (AMD EPYC), summing to 2.0 min.", "r²SCAN single point, 4 runs (24 atoms, 128 k-points, spin-polarised, light settings): 18 to 25 s each on 16 vCPUs (AMD EPYC), summing to 81 s.", "r²SCAN relaxation (12 atoms, 256 k-points, 5 steps): 10 s on 16 vCPUs (AMD EPYC).", "r²SCAN single point with band energies (12 atoms, 324 k-points, bands at 156 k-points): 10 s on 16 vCPUs (AMD EPYC).", "Together these used 36 vCPU-minutes."]}}